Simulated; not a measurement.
{"formula": "Y3TaO7", "space_group": "Cmcm", "property": "Raman spectrum", "method": {"name": "harmonic modes at Γ, from force constants, Born charges and Raman tensors by perturbation theory in r²SCAN, with Placzek's formula for a powder's areas at 532 nm and 300 K, off resonance", "program": "The DFT code, with our own scripts for the modes, their symmetries and their areas", "known_error": "In our tests on 40 insulators, half of 110 measured Raman lines were met within 1.4%, and nine in ten within 7%; none of those crystals had an imaginary mode at Γ."}, "notes": ["Strongest means of largest area. Widths aren't calculated, and a narrow line may stand taller.", "Only a few kinds of bond are examined in naming a mode's motion, so it may also stretch others.", "The values leave out spin–orbit coupling.", "The remaining notes are on the crystal's structure and ground state.", "In a wide-gap oxide of Ti, V, Nb, Ta, Mo or W, the gap in r²SCAN is typically 0 to 15% below the measured edge of absorption, by our tests.", "With spin–orbit coupling a gap in r²SCAN is usually too narrow, so it needn't be nearer the real one than the gap without."], "caution": "Some of these results are doubtful; see the notes after them.", "structure": {"cell": {"a": 7.405, "b": 10.488, "c": 7.466}, "sites": [["Y", "4a", 0, 0, 0], ["Y", "8g", 0.2329, 0.267, 0.25], ["Ta", "4b", 0, 0.5, 0], ["O", "4c", 0, 0.138, 0.25], ["O", "4c", 0, 0.4342, 0.25], ["O", "4c", 0, 0.8709, 0.25], ["O", "16h", 0.1968, 0.3754, 0.532]], "relaxed_in": "r²SCAN", "starting_structure": "a calculated one from the Materials Project"}, "values": {"lines_allowed_by_symmetry": 27, "strongest_line_cm-1": null, "strongest_line_percent_of_area": null, "strongest_line_efficiency_1e-9_per_cm_per_sr": null, "total_efficiency_1e-9_per_cm_per_sr": null, "lines": [{"frequency_cm-1": 132, "symmetry": "B1g", "area_percent_of_strongest": null, "kinetic_energy_and_motion": "Y 85%"}, {"frequency_cm-1": 155, "symmetry": "B2g", "area_percent_of_strongest": null, "kinetic_energy_and_motion": "O 81%, Y 19%"}, {"frequency_cm-1": 157, "symmetry": "B1g", "area_percent_of_strongest": null, "kinetic_energy_and_motion": "Y 63%, O 37%"}, {"frequency_cm-1": 174, "symmetry": "Ag", "area_percent_of_strongest": null, "kinetic_energy_and_motion": "Y 94%"}, {"frequency_cm-1": 196, "symmetry": "B1g", "area_percent_of_strongest": null, "kinetic_energy_and_motion": "O 56%, Y 44%"}, {"frequency_cm-1": 219, "symmetry": "B2g", "area_percent_of_strongest": null, "kinetic_energy_and_motion": "Y 79%, O 21%"}, {"frequency_cm-1": 225, "symmetry": "B3g", "area_percent_of_strongest": null, "kinetic_energy_and_motion": "Y 90%"}, {"frequency_cm-1": 238, "symmetry": "Ag", "area_percent_of_strongest": null, "kinetic_energy_and_motion": "Y 78%, O 22%"}, {"frequency_cm-1": 241, "symmetry": "B1g", "area_percent_of_strongest": null, "kinetic_energy_and_motion": "O 99%"}, {"frequency_cm-1": 295, "symmetry": "Ag", "area_percent_of_strongest": null, "kinetic_energy_and_motion": "O 99%"}, {"frequency_cm-1": 319, "symmetry": "B3g", "area_percent_of_strongest": null, "kinetic_energy_and_motion": "O 95%"}, {"frequency_cm-1": 341, "symmetry": "Ag", "area_percent_of_strongest": null, "kinetic_energy_and_motion": "O 75%, Y 25%"}, {"frequency_cm-1": 352, "symmetry": "B3g", "area_percent_of_strongest": null, "kinetic_energy_and_motion": "O 100%"}, {"frequency_cm-1": 386, "symmetry": "B2g", "area_percent_of_strongest": null, "kinetic_energy_and_motion": "O 98%"}, {"frequency_cm-1": 392, "symmetry": "Ag", "area_percent_of_strongest": null, "kinetic_energy_and_motion": "O 100%"}, {"frequency_cm-1": 395, "symmetry": "B3g", "area_percent_of_strongest": null, "kinetic_energy_and_motion": "O 100%"}, {"frequency_cm-1": 415, "symmetry": "B1g", "area_percent_of_strongest": null, "kinetic_energy_and_motion": "O 95%"}, {"frequency_cm-1": 446, "symmetry": "Ag", "area_percent_of_strongest": null, "kinetic_energy_and_motion": "O 100%"}, {"frequency_cm-1": 480, "symmetry": "B3g", "area_percent_of_strongest": null, "kinetic_energy_and_motion": "O 96%"}, {"frequency_cm-1": 487, "symmetry": "B1g", "area_percent_of_strongest": null, "kinetic_energy_and_motion": "O 99%"}, {"frequency_cm-1": 501, "symmetry": "B1g", "area_percent_of_strongest": null, "kinetic_energy_and_motion": "O 100%"}, {"frequency_cm-1": 536, "symmetry": "Ag", "area_percent_of_strongest": null, "kinetic_energy_and_motion": "O 100%"}, {"frequency_cm-1": 634, "symmetry": "B2g", "area_percent_of_strongest": null, "kinetic_energy_and_motion": "O 100%; stretches Ta–O"}, {"frequency_cm-1": 674, "symmetry": "B3g", "area_percent_of_strongest": null, "kinetic_energy_and_motion": "O 100%; stretches Ta–O"}, {"frequency_cm-1": 700, "symmetry": "B1g", "area_percent_of_strongest": null, "kinetic_energy_and_motion": "O 100%; stretches Ta–O"}, {"frequency_cm-1": 782, "symmetry": "Ag", "area_percent_of_strongest": null, "kinetic_energy_and_motion": "O 100%; stretches Ta–O"}, {"frequency_cm-1": 886, "symmetry": "B3g", "area_percent_of_strongest": null, "kinetic_energy_and_motion": "O 99%; stretches Ta–O"}], "optical_modes_by_where_symmetry_allows_them": {"Raman": "8Ag + 8B1g + 4B2g + 7B3g", "infrared": "10B1u + 11B2u + 9B3u", "neither Raman nor infrared": "6Au"}, "mean_electronic_permittivity": 4.24}, "ground_state": {"method": "r²SCAN", "program": "dft", "energy_above_hull_meV_per_atom": 0, "magnetic_order": "none"}, "notes_on_the_results": {"notes": ["By the unsettled areas, the line of largest area, at 782 cm⁻¹ and of symmetry Ag, has an efficiency of 98.4 × 10⁻⁹ per cm and steradian, and 21% of the area of all the lines. Together, they have 470 × 10⁻⁹ per cm and steradian.", "No strongest line or area counts as a value, since the structure is unstable as calculated.", "In the vibration at 782 cm⁻¹, with the largest move of an atom taken as 0.1 Å, the first-order changes of length include +0.01 to +0.10 Å for Ta–O (1.97 to 1.99 Å long) and −0.08 to 0.00 Å for Y–O (2.19 to 2.61 Å long, and changing most at 2.27).", "An imaginary frequency means that in r²SCAN the crystal would distort along that vibration. Moving the atoms along the vibration at 69i cm⁻¹ would lower the space group to C222_1.", "An imaginary mode, Au at 69i cm⁻¹, isn't Raman-active, and so isn't among the lines.", "Its harmonic spectrum, by frozen waves, has a mode of 69i cm⁻¹ at Γ, so the crystal may distort at 0 K, and all of this is for the undistorted structure."]}, "run_times": {"this_property": ["r²SCAN DFPT Γ-point phonons, permittivity and Born charges with their ground state (22 atoms, 36 k-points, further k-points of its own for the field's response): 52 s on 16 vCPUs (AMD EPYC).", "r²SCAN DFPT Raman tensors and χ⁽²⁾ with their ground state (22 atoms, 3×3×3 k-mesh, 100-point k-mesh for the density and further k-points of its own for the field's response): 2.0 min on 16 vCPUs (AMD EPYC).", "Together these used 46 vCPU-minutes."]}}